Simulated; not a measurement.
{"formula": "RbIn3S5", "space_group": "P2/m", "property": "lattice thermal conductivity", "of": {"temperature_K": 600}, "method": {"name": "the phonons' Boltzmann equation with three-phonon, four-phonon and isotope scattering, and wave-like tunnelling between branches, on forces from r²SCAN+rVV10", "program": "The DFT code, phono3py 4.13 and FourPhonon 1.3, with our own scripts for the force constants", "known_error": "In our tests near 300 K, some in PBEsol, crystals that were too anharmonic for this method or had imaginary modes came out at 0.3 to 4 times the measured value."}, "notes": ["The crystal is taken as perfectly ordered, and any mixing of its elements on one kind of site, as in a solid solution, would usually lower the conductivity, and greatly if their masses differ widely.", "An element's sites are numbered in the order in which the structure lists them.", "Wavevectors q are in the reciprocal axes of the conventional cell.", "The remaining notes are on the crystal's structure and ground state.", "The gap in r²SCAN+rVV10 is typically 20 to 30% too narrow, by our tests."], "caution": "Some of these results are doubtful; see the notes after them.", "structure": {"cell": {"a": 12.337, "b": 3.786, "c": 15.347, "beta": 112.49}, "sites": [["Rb", "1a", 0, 0, 0], ["Rb", "2n", 0.3628, 0.5, 0.5733], ["In", "1f", 0, 0.5, 0.5], ["In", "2m", 0.0202, 0, 0.7145], ["In", "2m", 0.3821, 0, 0.0697], ["In", "2n", 0.2778, 0.5, 0.273], ["In", "2n", 0.3251, 0.5, 0.8337], ["S", "1e", 0.5, 0.5, 0], ["S", "2m", 0.1188, 0, 0.4578], ["S", "2m", 0.2289, 0, 0.897], ["S", "2m", 0.3767, 0, 0.3735], ["S", "2m", 0.434, 0, 0.7812], ["S", "2n", 0.0586, 0.5, 0.2107], ["S", "2n", 0.1439, 0.5, 0.6782], ["S", "2n", 0.2667, 0.5, 0.1069]], "relaxed_in": "r²SCAN+rVV10", "starting_structure": "a calculated one from the Materials Project"}, "values": {"conductivity_W_per_m_K": null}, "ground_state": {"method": "r²SCAN+rVV10", "program": "dft", "energy_above_hull_meV_per_atom": 0, "magnetic_order": "none"}, "notes_on_the_results": {"notes": ["The conductivity isn't settled, since at 600 K the calculated widths of its phonons are on average 13.2% of their frequencies, and we trust this perturbation theory only up to 8%. Without four-phonon scattering, whose calculated rates are unsure once they are so high, the mean width would be 7.9%. The fitted force constants give no imaginary phonon.", "The solution itself came to 0.56 W/(m K), as a mean over directions. That and the figures below may be far off, and count as no values. In our tests, crystals that were too anharmonic mostly came out at 0.4 to 0.9 times their measured conductivities, but CuI at 4 times. The force constants were fitted to the forces in 70 randomly displaced supercells, with Born charges found by perturbation theory with r²SCAN.", "By direction, the solution came to 0.39 W/(m K) along a, 0.87 along b and 0.37 along c, and its principal values are 0.35, 0.46 and 0.87. The lowest lies 30° from c.", "The heat capacity is 1.66 MJ/(m³ K). In displacements as large as classical thermal motion's, the cubic forces are 28% of the harmonic ones. The strongest bonds set that figure, which says little of a loosely held atom. Over all the modes, most of which carry little heat, the phonons' widths are on average 13.2% of their frequencies, and would be 7.9% without four-phonon scattering. Four-phonon collisions make 30% of the scattering of those that carry the heat.", "Half of the heat is carried by phonons below 60 cm⁻¹, and nine tenths below 232, in a spectrum that reaches 353. Half is carried by free paths of over 1.2 nm, in modes that hold 3.2% of the heat capacity. Half is carried by phonons that are faster than 1.7 km/s, and half by those that live longer than 0.92 ps. These medians follow whichever modes still carry the heat, so more scattering can raise them. Those figures are of the mean over directions. In the worst one, half of the heat is carried by modes that hold 0.20% of the heat capacity, and the carriers' velocities have a median component that way of 1.1 km/s, and their lifetimes a median of 3.0 ps. In the best, those are 4.0%, 1.5 km/s and 0.69 ps.", "By frequency, in steps of 50 cm⁻¹ from zero, the shares of the heat are 45, 24, 9, 9, 6 and 4%, with 4% above 300. By branch, counted from the lowest at each wavevector, the first 6 carry 15, 15, 9, 1, 1 and 1%, and the other 75 together 58%.", "These are the 8 modes with the largest shares of the heat on this mesh of 225 wavevectors, each with its number of equivalent wavevectors, its frequency, speed and lifetime, and their joint share: branch 1 at q = (1/5, 0, 0), ×2, 12 cm⁻¹, 2.1 km/s, 18 ps, 2.8%; branch 3 at q = (1/5, 0, 0), ×2, 24 cm⁻¹, 3.9 km/s, 4.7 ps, 2.6%; branch 2 at q = (0, 1/15, 0), ×2, 14 cm⁻¹, 2.4 km/s, 12 ps, 2.6%; branch 2 at q = (1/5, 0, 0), ×2, 12 cm⁻¹, 2.0 km/s, 15 ps, 2.1%; branch 2 at q = (1/5, 1/15, 0), ×4, 22 cm⁻¹, 2.6 km/s, 4.8 ps, 2.0%; branch 1 at q = (1/5, 1/15, 0), ×4, 15 cm⁻¹, 1.9 km/s, 6.8 ps, 1.7%; branch 1 at q = (0, 1/15, 0), ×2, 9 cm⁻¹, 1.7 km/s, 15 ps, 1.6%; branch 3 at q = (0, 1/15, 0), ×2, 29 cm⁻¹, 4.6 km/s, 2.0 ps, 1.6%. The modes nearest Γ also stand for the longer waves that the mesh misses, so their shares, and those of the lowest frequencies, depend on the mesh. The four-phonon rates are sampled at random, so the lifetime and share of a mode that is scattered mostly that way can be far off.", "It would be 32% higher without four-phonon scattering, the same with one isotope of each element, and 1% lower by relaxation times, which treat every collision as resisting the flow. Tunnelling between modes gives 55% of it, or 0.31 W/(m K), which is left out of the shares of the heat above. Our own correction for the longest sound waves, which phono3py's mesh samples poorly, gives 5% of the conductivity. In grains of 100 nm, whose walls scatter every phonon, it is 0.54 W/(m K), or 96% as much. That includes 0.31 W/(m K) of tunnelling, which was calculated again with the walls' scattering added to the modes' widths. Of the heat in those grains, tunnelling aside, half is carried below 66 cm⁻¹ and nine tenths below 236, and the lowest three branches carry 35%. With tunnelling, the conductivity within such a grain is 0.38 W/(m K) along a, 0.85 along b and 0.37 along c. Tunnelling isn't calculated again for the mean values without four-phonon scattering and with one isotope of each element, but is held at 0.31 W/(m K).", "By the fitted force constants, the lowest optical mode at Γ is 36 cm⁻¹, with 67% of its kinetic energy on In (24% on In2 and 21% on In5) and 25% on S; and the lowest mode of the waves that double the cell, at q = (1/2, 0, 1/2), is 16 cm⁻¹, moving the atoms mostly along b, with 60% of its kinetic energy on In (19% on In5 and 17% on In3) and 30% on S. Under 40 cm⁻¹ the fit can be off by tens of cm⁻¹, and can hide a weak instability. A mode can be low because its atoms are heavy, so these shares needn't show which atom is held most loosely.", "At 600 K its phonons are strongly damped. Heat then also shifts their frequencies, which is left out, and can change the value by a third or more.", "A separate calculation of its harmonic spectrum, by frozen waves, found no imaginary mode at its own wavevectors."]}, "run_times": {"this_property": ["Drawing of randomly displaced supercells: 2 s on 4 vCPUs (AMD EPYC).", "r²SCAN+rVV10 single point, 74 runs: from 12 s (81 atoms, 4 k-points) to 1.7 min (135 atoms, 2×2×2 k-mesh) on 16 vCPUs, summing to 49 min.", "r²SCAN DFPT permittivity and Born charges with their ground state (27 atoms, 24 k-points, further k-points of its own for the field's response): 11 min on 4 vCPUs (Intel Xeon 6975P-C).", "phono3py and FourPhonon, phonon Boltzmann transport with three-phonon scattering and randomly sampled four-phonon processes, after a fit of force constants to given forces (27 atoms, 225 three-phonon q-points): 11 min on 16 vCPUs (AMD EPYC).", "Together these used 17 vCPU-hours."]}}